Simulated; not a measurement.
{"series": "Single impacts of Ar at 15 eV on bare Cu(111), after adding 9.1 Cl per nm², along the normal", "what_changes": "the aim", "about": "These values are gathered from the members' own records, and the series may have further members that aren't given here. A pair of members is compared in the methods that have both. The methods disagree on it if two put it in opposite orders, each by more than any stated margin, and it's otherwise too close to tell if one is within that margin. Signs are counted likewise. A percentage is null where the mean size is within the margin. Agreement between methods doesn't show that they're right.", "quantities": [{"quantity": "the share of its energy that the projectile takes away, in %", "methods_and_checks": ["Each value is from one trajectory of a neutral atom into a slab at rest, by Born–Oppenheimer dynamics in VASP in the functional that is named. It hasn't been checked against measurements. The periodic cells are small, which can change what leaves and the damage. Such cells were tested against much larger ones with Ar, on a learned potential. Where either cell lost an atom off its top, both lost as many in about 70%. The counts of broken bonds differed by 28% of their mean. Bonds are judged by distance."], "members": [{"member": "a point 0.1 Å from the highest Cu atom", "note": "In r²SCAN: The Ar is reflected, and keeps 0.53 eV (3.6% of its energy). Nothing else leaves within 374 fs. Its own record lists a doubt.", "r²SCAN": 3.6}, {"member": "a point 0.1 Å from the highest atom, which is Cl", "note": "In r²SCAN: The Ar is reflected, and keeps 1.02 eV (6.8% of its energy). Nothing else leaves within 543 fs. Its own record lists a doubt.", "r²SCAN": 6.8}, {"member": "a point 0.1 Å from the middle of the widest gap between the top atoms", "note": "In r²SCAN: The Ar is reflected, and keeps 2.54 eV (16.9% of its energy). Nothing else leaves within 193 fs. Its own record lists a doubt.", "r²SCAN": 16.9}, {"member": "point 1 of an evenly scattered sequence", "note": "In r²SCAN: The Ar is reflected, and keeps 1.39 eV (9.3% of its energy). Nothing else leaves within 543 fs. Its own record lists a doubt.", "r²SCAN": 9.3}]}, {"quantity": "the projectile's greatest depth beneath the host's highest atom, in Å", "methods_and_checks": ["Each value is from one trajectory of a neutral atom into a slab at rest, by Born–Oppenheimer dynamics in VASP in the functional that is named. It hasn't been checked against measurements."], "members": [{"member": "a point 0.1 Å from the highest Cu atom", "note": "Its own record lists a doubt.", "r²SCAN": -1.74}, {"member": "a point 0.1 Å from the highest atom, which is Cl", "note": "Its own record lists a doubt.", "r²SCAN": -2.86}, {"member": "a point 0.1 Å from the middle of the widest gap between the top atoms", "note": "Its own record lists a doubt.", "r²SCAN": -0.85}, {"member": "point 1 of an evenly scattered sequence", "note": "Its own record lists a doubt.", "r²SCAN": -1.92}]}, {"quantity": "the greatest kinetic energy of any of the slab's atoms, in eV", "methods_and_checks": ["Each value is from one trajectory of a neutral atom into a slab at rest, by Born–Oppenheimer dynamics in VASP in the functional that is named. It hasn't been checked against measurements."], "members": [{"member": "a point 0.1 Å from the highest Cu atom", "note": "Its own record lists a doubt.", "r²SCAN": 2.79}, {"member": "a point 0.1 Å from the highest atom, which is Cl", "note": "Its own record lists a doubt.", "r²SCAN": 6.31}, {"member": "a point 0.1 Å from the middle of the widest gap between the top atoms", "note": "Its own record lists a doubt.", "r²SCAN": 10.01}, {"member": "point 1 of an evenly scattered sequence", "note": "Its own record lists a doubt.", "r²SCAN": 5.68}]}, {"quantity": "the potential energy at the step with the greatest force on the projectile, in eV", "methods_and_checks": ["Single points in VASP on structures from one r²SCAN trajectory for each member, counted from the slab at rest and the projectile far away. All the methods share those structures, and what an impact leaves is partly chance, so their agreement doesn't make a jump between members a trend. No such energy has been checked against a measurement."], "members": [{"member": "a point 0.1 Å from the highest Cu atom", "note": "Its own record lists a doubt.", "r²SCAN": 7.18, "r²SCAN+rVV10": 6.99, "PBEsol": 6.4, "RPBE": 7.69}, {"member": "a point 0.1 Å from the highest atom, which is Cl", "note": "Its own record lists a doubt.", "r²SCAN": 7.97, "r²SCAN+rVV10": 7.81, "PBEsol": 7.34, "RPBE": 8.27}, {"member": "a point 0.1 Å from the middle of the widest gap between the top atoms", "note": "Its own record lists a doubt.", "r²SCAN": 10.26, "r²SCAN+rVV10": 10.0, "PBEsol": 9.81, "RPBE": 11.38}, {"member": "point 1 of an evenly scattered sequence", "note": "Its own record lists a doubt.", "r²SCAN": 6.4, "r²SCAN+rVV10": 6.23, "PBEsol": 5.8, "RPBE": 6.76}], "agreement": {"margin": 0.2, "all methods": {"on_each_member's_sign": {"agree": 4, "disagree": 0}, "on_each_pair's_order": {"agree": 6, "disagree": 0}}, "r²SCAN+rVV10 against r²SCAN": {"on_each_member's_sign": {"agree": 4, "disagree": 0}, "on_each_pair's_order": {"agree": 6, "disagree": 0}, "mean_difference": -0.195, "mean_absolute_difference_as_percent_of_the_mean_size": 2.5, "mean_absolute_difference_in_changes_between_members_as_percent_of_their_mean_size": 2.6}, "PBEsol against r²SCAN": {"on_each_member's_sign": {"agree": 4, "disagree": 0}, "on_each_pair's_order": {"agree": 6, "disagree": 0}, "mean_difference": -0.615, "mean_absolute_difference_as_percent_of_the_mean_size": 7.7, "mean_absolute_difference_in_changes_between_members_as_percent_of_their_mean_size": 8.2}, "RPBE against r²SCAN": {"on_each_member's_sign": {"agree": 4, "disagree": 0}, "on_each_pair's_order": {"agree": 6, "disagree": 0}, "mean_difference": 0.573, "mean_absolute_difference_as_percent_of_the_mean_size": 7.2, "mean_absolute_difference_in_changes_between_members_as_percent_of_their_mean_size": 21.1}}}]}